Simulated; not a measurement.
{"formula": "K3LiCu2F9", "space_group": "P-3m1", "property": "magnetic ground state among collinear orders", "method": {"name": "r²SCAN", "program": "dft", "known_error": "On insulators without a U in our tests, it told rightly whether a magnet has a net moment or is an antiferromagnet in 124 of 135, missed measured ordered moments by 0.4 μB on average, and gave an order to 9 of 22 that really have none. Its competing phases and elements may have used any of our builds. Put on one zero, their energies agreed within 0.13 meV per atom in nine of ten, but about one magnetic run in fifty ended in another state."}, "notes": ["The moments are spins alone, and a site's is that within a sphere whose radius is about 0.4 of its atom's shortest bond.", "A label such as F1 counts that element's sites, in the structure's order."], "caution": "Some of these results are doubtful; see the notes after them.", "values": {"magnetic_order": "antiferromagnetic", "kind_of_order_is_decided_in_this_method": true, "net_moment_μB_per_formula_unit": 0.0, "site_moments_μB": {"Cu": [0.98, -0.98], "F1": [0.12, -0.12, 0.0], "F2": [0.11, -0.11, 0.05, -0.05]}, "list_of_orders": [{"order": "spins opposed in 2/3 of the Cu–Cu pairs at 3.98 Å and 1/3 at 5.59 Å", "energy_meV_per_magnetic_atom": -50}, {"order": "the ground state's order (spins opposed in 2/3 of the Cu–Cu pairs at 3.98 Å and 2/3 at 5.59 Å)", "energy_meV_per_magnetic_atom": -49}, {"order": "spins opposed in 1/3 of the Cu–Cu pairs at 3.98 Å and 2/3 at 5.59 Å", "energy_meV_per_magnetic_atom": -34}, {"order": "spins opposed in 1/3 of the Cu–Cu pairs at 3.98 Å and 1/3 at 5.59 Å", "energy_meV_per_magnetic_atom": -34}, {"order": "parallel spins", "energy_meV_per_magnetic_atom": 0}, {"order": "spins opposed in all of the Cu–Cu pairs at 3.98 Å and none at 5.59 Å", "energy_meV_per_magnetic_atom": 45}]}, "structure": {"cell": {"a": 5.599, "c": 6.879}, "sites": [["K", "1a", 0, 0, 0], ["K", "2d", "1/3", "2/3", 0.3467], ["Li", "1b", 0, 0, 0.5], ["Cu", "2d", "1/3", "2/3", 0.8323], ["F", "3e", 0.5, 0, 0], ["F", "6i", 0.17, 0.83, 0.6762]], "relaxed_in": "r²SCAN", "starting_structure": "a calculated one from the Alexandria database"}, "ground_state": {"method": "r²SCAN", "program": "dft", "energy_above_hull_meV_per_atom": 14}, "notes_on_the_results": {"notes": ["By their coarse meshes of k-points, the list's energies can be several meV off.", "Spins are opposed in 2/3 of the Cu–Cu pairs at 3.97 Å and in 2/3 at 5.60 Å. The spins form alternating (102) layers, 2.8 Å apart. The pairs that F bridges at over 140° are Cu–F–Cu at 3.97 Å (180°), 2/3 opposed.", "This is the lowest state found from 13 collinear starts. The list's distances and energies, per Cu, are from rougher runs with fewer k-points, on the structure to which parallel spins first relaxed. With the two compared states relaxed and with the full k-points, this state lies 60 meV per Cu below parallel spins. The order that is lowest in the list has no final run to set against this one, so the pattern of the opposed spins is in doubt. The list leaves out further states, from +3.5 up. In the list, the states at −34, 0 and +45 are metals.", "The starting structure's symmetry leaves electrons in a partly filled degenerate level, which this order's lower symmetry splits. Parallel spins weren't found with it split alike, so the difference between the two isn't a coupling of spins alone.", "In its magnetic order, a distortion strains the crystal by up to 1.5% and shifts atoms by up to 0.06 Å, which is averaged out in the structure that is given. Before that averaging, Cu has 6 F at 1.88 to 2.03 Å.", "Without a U, the gap in r²SCAN of a compound with moments on an open d shell can be several times too narrow."]}}